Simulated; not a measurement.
{"formula": "PbCdMn2F8", "space_group": "Cmmm", "property": "magnetic ground state among collinear orders", "method": {"name": "r²SCAN+U (U = 1.7 eV on Mn)", "program": "dft", "known_error": "On oxides and halides with a U in our tests, it told rightly whether a magnet has a net moment or is an antiferromagnet in 158 of 184, missed measured ordered moments by 0.3 μB on average, and gave an order to 10 of 11 that really have none. Its competing phases and elements may have used any of our builds. Put on one zero, their energies agreed within 0.13 meV per atom in nine of ten, but about one magnetic run in fifty ended in another state."}, "notes": ["The moments are spins alone, and a site's is that within a sphere whose radius is about 0.4 of its atom's shortest bond.", "A label such as F2 counts that element's sites, in the structure's order.", "The values with spin–orbit coupling rest on a further run, with no atom moved and the spins started along c. All the others leave it out.", "In our tests on five chlorides and bromides, the gap in r²SCAN with a U was up to 1.5 eV too narrow. We have tested no fluoride, whose gap may be several eV too narrow."], "caution": "Some of these results are doubtful; see the notes after them.", "values": {"magnetic_order": "antiferromagnetic", "kind_of_order_is_decided_in_this_method": true, "net_moment_μB_per_formula_unit": 0.0, "site_moments_μB": {"Mn": [4.24, -4.24], "F2": [0.05, -0.05]}, "with_spin_orbit": {"sizes_of_spin_moments_μB": {"Mn": 4.23}}, "without_it_on_the_same_k_points": {"sizes_of_spin_moments_μB": {"Mn": 4.24}}, "list_of_orders": [{"order": "the ground state's order (spins opposed in none of the Mn–Mn pairs at 3.36 Å, all at 3.59 Å and all at 5.15 Å)", "energy_meV_per_magnetic_atom": -1.9}, {"order": "spins opposed in none of the Mn–Mn pairs at 3.36 Å, all at 3.59 Å and half at 5.15 Å", "energy_meV_per_magnetic_atom": -1.8}, {"order": "spins opposed in all of the Mn–Mn pairs at 3.36 Å, all at 3.59 Å and none at 5.15 Å", "energy_meV_per_magnetic_atom": -1.5}, {"order": "spins opposed in all of the Mn–Mn pairs at 3.36 Å, all at 3.59 Å and half at 5.15 Å", "energy_meV_per_magnetic_atom": -1.4}, {"order": "parallel spins", "energy_meV_per_magnetic_atom": 0}]}, "structure": {"cell": {"a": 7.25, "b": 7.309, "c": 6.952}, "sites": [["Pb", "2a", 0, 0, 0], ["Cd", "2d", 0, 0, 0.5], ["Mn", "4l", 0, 0.5, 0.2583], ["F", "4i", 0, 0.3287, 0], ["F", "4j", 0, 0.3111, 0.5], ["F", "8o", 0.2131, 0, 0.2697]], "relaxed_in": "r²SCAN+U (U = 1.7 eV on Mn)", "starting_structure": "a calculated one from the Alexandria database"}, "ground_state": {"method": "r²SCAN+U", "program": "dft", "energy_above_hull_meV_per_atom": 56}, "notes_on_the_results": {"notes": ["By their coarse meshes of k-points, the list's energies can be several meV off.", "Spins are parallel out to 3.36 Å, and opposed in all of the Mn–Mn pairs at 3.59 Å and in all at 5.15 Å.", "This is the lowest state found from 12 collinear starts. The list's distances and energies, per Mn, are from rougher runs with fewer k-points, on the structure relaxed from parallel spins. With the full k-points, and relaxed only where that promised a gain, this state lies 1.9 meV per Mn below parallel spins. Relaxing this order promised next to no gain, so its structure is the one to which the parallel start relaxed. The list leaves out further states, from −1.4 up."]}}